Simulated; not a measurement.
{"formula": "Ca5Ta4O15", "space_group": "P-3c1", "property": "band gap under pressure", "method": {"name": "r²SCAN, from cells of slightly less and more volume with the shape and atoms relaxed, at 0 K", "program": "dft", "known_error": "In our tests of r²SCAN on nine mostly stiff crystals without moments, the gap's dE/d ln V was on average 1.0 eV from the measured one and its dE/dP 7 meV per GPa, though a soft crystal's error per GPa can be many times that."}, "notes": ["The slopes leave out spin–orbit coupling, which can change them.", "The remaining notes are on the crystal's structure and ground state.", "In a wide-gap oxide of Ti, V, Nb, Ta, Mo or W, the gap in r²SCAN is typically 0 to 15% below the measured edge of absorption, by our tests."], "caution": "Some of these results are doubtful; see the notes after them.", "structure": {"cell": {"a": 5.506, "c": 22.698}, "sites": [["Ca", "2a", 0, 0, 0.25], ["Ca", "4d", "1/3", "2/3", 0.0194], ["Ca", "4d", "1/3", "2/3", 0.3671], ["Ta", "4c", 0, 0, 0.0927], ["Ta", "4d", "1/3", "2/3", 0.198], ["O", "6f", 0.4251, 0, 0.25], ["O", "12g", 0.0657, 0.3339, 0.444], ["O", "12g", 0.0823, 0.3248, 0.6549]], "relaxed_in": "r²SCAN", "starting_structure": "a guess, made by putting other elements into another crystal's structure, and relaxing or resizing it with learned potentials"}, "values": {"gap_slope_with_pressure_meV_per_GPa": null, "gap_slope_with_log_volume_eV": null, "least_direct_gap_slope_with_log_volume_eV": null, "hydrostatic_bulk_modulus_GPa": 154}, "ground_state": {"method": "r²SCAN", "program": "dft", "energy_above_hull_meV_per_atom": 3, "band_gap_eV": 4.22, "band_gap_with_spin_orbit_eV": 4.14, "magnetic_order": "none"}, "notes_on_the_results": {"notes": ["With 2% less and more volume (steps of 0.02 in ln V), and the shape and atoms relaxed, the pressure changes by +3.18 and −2.96 GPa, which is a bulk modulus of 154 GPa. Each 1% of volume changes a by 0.24% and c by 0.52%.", "The r²SCAN gap changes by +25 meV when squeezed and by −38 meV when stretched. Those make no single slope. The squeezed side alone gives a dE/d ln V of −1.26 eV and the stretched side −1.89, and neither counts as a result.", "The least direct gap changes by +30 meV when squeezed and by −38 meV when stretched. Those make no single slope. The squeezed side alone gives a dE/d ln V of −1.51 eV and the stretched side −1.91, and neither counts as a result.", "The remaining notes are on the crystal's structure and ground state.", "Learned potentials relaxed some other structures of this formula and put them higher, and DFT didn't calculate them, so one may still be lower."]}, "run_times": {"this_property": ["r²SCAN relaxation in a fixed cell, 5 runs (48 atoms, 98 k-points): from 34 s (5 steps) to 58 s (6 steps) on 16 vCPUs (AMD EPYC), summing to 3.6 min.", "r²SCAN single point with band energies, 3 runs (48 atoms, bands at 15 k-points): from 13 s (25 k-points) to 16 s (16 k-points) on 16 vCPUs (AMD EPYC), summing to 43 s.", "Together these used 70 vCPU-minutes."]}}